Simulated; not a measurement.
{"formula": "CoSbS3", "space_group": "Pnma", "property": "point defect", "of": {"defect": "Sb vacancy"}, "method": {"name": "HSE06 supercell at one k-point, with the atoms held where r²SCAN left them after a search in PBEsol, and corrected for its size", "program": "VASP 6.6.1, with our DFT code for the band gap and the permittivities, and pydefect 0.10.1 for the correction"}, "notes": ["Charges from +1 to −3 were calculated, in a supercell of 80 atoms whose images lie 11.1 Å apart. There, at one mean-value k-point, away from Γ, VASP relaxed 33 defect structures with PBEsol, and then, with r²SCAN, the best at each charge that the defect held. A relaxation stops, often at its first step in the second functional, once it is predicted to gain under 4 meV more in the first or 8 meV in the second, and that gain is counted. One that runs out of steps may have up to 50 meV left. The size correction (after Kumagai and Oba) uses a static permittivity of 19 to 62 by axis.", "At a charge of −1 or above, the vacancy's holes can bond the anions around it in many ways. So further starting structures brought those anions together, or moved one towards the empty site. The most promising new structures, if any, were also relaxed in r²SCAN, and count where it finds them clearly lower. A still lower one isn't ruled out.", "Only the nearest neighbours are listed, so longer bonds may be left out.", "HSE06 may make the gap of a non-magnetic compound of Co far too wide, as it does pyrite's by over 1 eV, so levels may lie nearer one edge or both than is given."], "caution": "Some of these results are doubtful; see the notes after them.", "values": {"host_band_gap_eV": 1.05, "stable_charges": null, "transition_levels": [{"charges": "+1/-1", "above_valence_band_eV": null, "below_conduction_band_eV": null}, {"charges": "-1/-3", "above_valence_band_eV": 0.7, "below_conduction_band_eV": 0.36}]}, "structure": {"cell": {"a": 8.502, "b": 3.537, "c": 12.551}, "sites": [["Co", "4c", 0.1565, 0.25, 0.0463], ["Sb", "4c", 0.0191, 0.25, 0.6653], ["S", "4c", 0.1831, 0.25, 0.4925], ["S", "4c", 0.2813, 0.25, 0.2067], ["S", "4c", 0.4991, 0.25, 0.5969]], "relaxed_in": "r²SCAN", "starting_structure": "a calculated one from the Alexandria database"}, "ground_state": {"method": "r²SCAN", "program": "our DFT code", "energy_above_hull_meV_per_atom": 36, "magnetic_order": "none"}, "notes_on_the_results": {"notes": ["VASP then ran HSE06 on five of the defect's structures and on the perfect cell, with the atoms held. Those are the states that were stable in r²SCAN or might become so, and the hybrid hasn't tested any other charge. The valence-band top is the perfect cell's highest level, moved by r²SCAN's step from its k-point to the true top, and the gap of 1.1 eV is HSE06's by our DFT code. These values leave out spin–orbit coupling, which hardly changes the ground state's gap.", "As the Fermi level rises through the gap, the defect's charge seems to go from +1 to −1, then −3. (+1/−1) isn't settled: at a charge of 0, its hole might trap itself in so polar a crystal, and no distortion that would trap it was calculated. Whatever that state's energy, the charges +1 and −1 cross 0.05 eV above the valence-band top and 1.01 eV below the conduction-band bottom, so the acceptor level is at least that deep. The charge of +1 may not be stable at all, since the state at a charge of 0 may lie lower. (−1/−3) lies 0.70 eV above the valence-band top and 0.36 eV below the conduction-band bottom. It takes more than one electron at once (negative U), and there the charge −2 lies 0.27 eV higher.", "Counting from the valence-band top, the study from r²SCAN's energies, in the same gap, has (+1/−1) unsettled at 0.08 eV; (−1/−3) at 0.65 eV.", "At a charge of −3, its 4 nearest S (at first 2.51 to 2.99 Å away) move by under 0.05 Å on average. At a charge of −1, one S atom nearby moves 1.0 Å towards the site, and then has 1 S at 2.10 Å and 1 Co at 2.30 Å. At a charge of +1, one S atom nearby moves 2.0 Å, into the empty site, and then has 2 S at 2.08 to 2.11 Å.", "At a charge of +1, HSE06 leaves a force of 0.7 eV/Å, net of any in the perfect cell, on an atom, so that state might gain up to some tenths of an eV by relaxing.", "The remaining notes are on the crystal's structure and ground state.", "In r²SCAN, a gap as narrow as this crystal's is often half the real one, or less."], "on_the_method": {"known_error": "This sort of defect wasn't checked systematically, but donors' levels deeper than 0.1 eV were 0.3 eV from measured ones on average, and anion vacancies' 0.5 eV."}}, "run_times": {"this_property": ["Our DFT code, r²SCAN single point (20 atoms, 32 k-points): 16 s on 4 vCPUs (Intel Xeon).", "Our DFT code, r²SCAN single point (20 atoms, 165 k-points): 17 s on 16 vCPUs (Intel Xeon).", "Our DFT code, HSE06 single point with band energies (20 atoms, 48 k-points, bands at 5 k-points): 94 s on 32 vCPUs (AMD EPYC).", "Our DFT code, r²SCAN single point with band energies (20 atoms, 64 k-points, bands at 4 k-points): 33 s on 4 vCPUs (Intel Xeon).", "Our DFT code, r²SCAN DFPT Γ-point phonons, permittivity and Born charges with their ground state (20 atoms, 60 k-points, further k-points of its own for the field's response): 5.7 min on 16 vCPUs (Intel Xeon).", "Our DFT code, r²SCAN DFPT Γ-point phonons with their ground state (20 atoms, 240 k-points): 4.7 min on 16 vCPUs (Intel Xeon).", "pydefect, finite-size charge corrections, 47 runs: 2 to 5 s each on 4 vCPUs, summing to 1.9 min.", "Its runs, timed or not, include those on the perfect crystal, and the semilocal search for the defect's structures."]}}